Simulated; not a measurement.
{"formula": "CaInF5", "space_group": "C2/c", "property": "point defect", "of": {"defect": "Ca vacancy"}, "method": {"name": "r²SCAN supercell at one k-point, searched from several starting structures in PBEsol, corrected for its size, and set against HSE06's band edges", "program": "VASP 6.6.1, with our DFT code for the band edges and the permittivity, and pydefect 0.10.1 for the correction"}, "notes": ["Charges from +2 to −2 were calculated, in a supercell of 70 atoms whose images lie 10.4 Å apart. There, at one mean-value k-point, away from Γ, VASP relaxed 42 defect structures with PBEsol, and then, with r²SCAN, the best at each charge that the defect held. A relaxation stops, often at its first step in the second functional, once it is predicted to gain under 4 meV more in the first or 8 meV in the second, and that gain is counted. One that runs out of steps may have up to 50 meV left. The size correction (after Kumagai and Oba) uses a static permittivity of 4.7 to 9.2 by axis.", "Only the nearest neighbours are listed, so longer bonds may be left out.", "The remaining notes are on the crystal's structure and ground state.", "The gap of a halide in r²SCAN is typically 25 to 35% too narrow, by our tests."], "caution": "Some of these results are doubtful; see the notes after them.", "values": {"stable_charges": null, "transition_levels": null, "formation_energy_with_fermi_level_at_valence_band_top_eV": null, "formation_energy_with_fermi_level_in_mid_gap_eV": null}, "structure": {"cell": {"a": 9.325, "b": 6.735, "c": 7.945, "beta": 115.2}, "sites": [["Ca", "4e", 0, 0.4613, 0.25], ["In", "4a", 0, 0, 0], ["F", "4e", 0, 0.1044, 0.25], ["F", "8f", 0.0122, 0.3052, 0.9661], ["F", "8f", 0.2397, 0.025, 0.6255]], "relaxed_in": "r²SCAN", "starting_structure": "a calculated one, made by putting other elements into a structure from the Materials Project or the Crystallography Open Database and relaxing it with the learned potential PET-OMat"}, "ground_state": {"method": "r²SCAN", "program": "our DFT code", "energy_above_hull_meV_per_atom": 32, "magnetic_order": "none"}, "notes_on_the_results": {"notes": ["The band edges are HSE06's, by our DFT code, 7.4 eV apart. Aligned by the mean electrostatic potential, HSE06's valence-band top lies 1.06 eV below r²SCAN's, and its conduction-band bottom 0.37 eV above r²SCAN's, whose gap is 5.95 eV with the supercell's settings. Unless it is said below, a deep level stays put while those edges move, so its depth changes by that edge's shift.", "The defect's levels aren't settled, since at a charge of +1 and 0 a run didn't finish or didn't settle.", "The study goes on without counting those runs of the defect, so none of the numbers below is settled. As the Fermi level rises through the gap, the defect's charge goes from 0 to −1, then −2. (0/−1) isn't settled: it comes out 0.59 eV above the valence-band top and 6.78 eV below the conduction-band bottom, but would move towards the trapped hole's level by as much as that one is too deep. The crossing (0/−2) doesn't depend on that, and lies 2.19 eV above the valence-band top. (−1/−2) lies 3.79 eV above the valence-band top and 3.58 eV below the conduction-band bottom: its hole traps itself on a single F (one with 1 In neighbour). That comes from the closed shell's own orbital, counted from the band edge, which avoids the self-interaction that spreads such a carrier. This level moves with that edge, so HSE06's shift is no part of its depth.", "At a charge of −2, one F atom nearby moves 1.1 Å away from the site, and then has 1 In at 2.05 Å and 1 Ca at 2.24 Å, while one other F atom moves 0.7 Å away from the site. At a charge of 0, one F atom nearby moves 2.5 Å, into the empty site, and then has 2 F at 1.66 to 1.76 Å. At a charge of −1 the defect has the trapped hole. 97% of its orbital is on one F. The F's bond to In, of 1.96 Å, lengthens by 0.38 Å. Farther out, two F at 2.89 to 4.47 Å move most, by 0.35 to 0.39 Å.", "Formation energy, not settled: 1.16 eV with the Fermi level in mid-gap (4.25 eV at the valence-band top and −6.10 eV at the conduction-band bottom), under the conditions of growth that favour the defect most, with a chemical potential, counted from the element at 0 K, of −10.55 eV for Ca, in equilibrium with F₂ gas at 1000 K and 1 bar and solid CaF₂ from the Materials Project. Under the conditions that favour it least, it costs 5.26 eV more. Where the energy is below zero, the defect would form until it had moved the Fermi level. These energies put the crystal 32 meV per atom above its competing phases of other formulas, so it is taken as level with them, which narrows the chemical potentials' range or fixes them.", "At a charge of −1 the defect can capture an electron from the conduction-band bottom, which frees 3.58 eV. Its luminescence isn't settled, since its levels aren't, so these numbers are only for information. The atoms then move, by 5.5 amu^½ Å in mass-weighted distance, and give 1.96 eV to phonons, so the emission peaks at 1.61 eV. Of that relaxation, 0.59 eV is the correction for the cell's size, mostly for the ions' polarisation beyond it. The motion and its forces are only those within the cell. By the forces that set off that motion, the phonons' mean energy is 37 meV, and so the Huang–Rhys factor is 54. That makes the band 0.63 eV wide at half its height in the cold, and 0.81 eV at 300 K. The two states' parabolas cross 0.33 eV up, which is the classical barrier to capture without light. Any error in HSE06's gap passes into these energies.", "At a charge of +2, +1 and 0 at least one starting structure didn't settle, or rearranged the whole cell, and is left out. At a charge of 0 or above, the vacancy's holes can bond the anions around it in many ways. So further starting structures brought those anions together, or moved one towards the empty site. The most promising new structures, if any, were also relaxed in r²SCAN, and count where it finds them clearly lower. A still lower one isn't ruled out. At a charge of +1, r²SCAN's own state would be stable. It is left out, since this method can't put a further hole's energy on the same footing as the trapped first one's, so the defect may well turn positive.", "These further numbers aren't settled. A state at a charge of +1 isn't counted, since this method can't put a further, loosely held hole on the same footing as the trapped first one. If it is counted, then by r²SCAN's own states, at +2, +1, 0, −1 and −2, without the trapped one, (+1/0) lies 1.26 eV above the valence-band top.", "Another form of this crystal is 1 meV per atom lower, so this one may be unstable to a distortion that this supercell can't hold."], "on_the_method": {"known_error": "This sort of defect wasn't checked systematically, but donors' levels deeper than 0.1 eV were 0.4 eV from measured ones on average, and anion vacancies' 0.6 eV; formation energies were 0.5 eV off for Schottky and Frenkel pairs, nearly all in halides, and a like calculation of neutral oxygen vacancies was 0.8 eV off."}}, "run_times": {"this_property": ["Our DFT code, r²SCAN single point (14 atoms, 48 k-points): 11 s on 4 vCPUs (Intel Xeon).", "Our DFT code, HSE06 single point with band energies (14 atoms, 30 k-points, bands at 2 k-points): 34 s on 16 vCPUs (AMD EPYC).", "Our DFT code, r²SCAN single point with band energies (14 atoms, 98 k-points, bands at 4 k-points): 17 s on 4 vCPUs (Intel Xeon).", "Our DFT code, r²SCAN DFPT Γ-point phonons, permittivity and Born charges with their ground state (14 atoms, 48 k-points, further k-points of its own for the field's response): 26 s on 16 vCPUs (AMD EPYC).", "pydefect, finite-size charge corrections, 39 runs: 2 to 3 s each on 4 vCPUs, summing to 84 s.", "Its runs, timed or not, include those on the perfect crystal, and any on an element, but not those behind its hull of competing phases."]}}